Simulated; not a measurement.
{"formula": "GdMgCuAs2", "space_group": "P3m1", "property": "relaxed structure and formation energy", "method": {"name": "r²SCAN", "program": "dft", "known_error": "On compounds other than oxides and halides in our tests, it missed measured formation enthalpies by 0.06 eV per atom and volumes by 1.6% on average. Its competing phases and elements may have used any of our builds. Put on one zero, their energies agreed within 0.13 meV per atom in nine of ten, but about one magnetic run in fifty ended in another state."}, "notes": ["A learned potential took the relaxation's first steps, and DFT finished it. No distortion of lower symmetry was looked for, except any that an order of spins or orbitals brings, so the crystal may be unstable against one.", "The hull is built from a list of measured and predicted phases of these elements, in the same method. Most of those were relaxed by a learned potential and then loosely by DFT, which in a few left the potential's cell as it was.", "In our tests the cohesive energies of 22 transition metals missed by 0.4 eV per atom on average, and a compound carries its elements' errors in proportion.", "A label such as As1 counts that element's sites, in the structure's order.", "Our list of phases has no other structure of this formula, so none was compared.", "Its gap is called direct or indirect in the zone of the magnetic cell, which is twice as large as the crystal's primitive cell and folds its bands.", "r²SCAN can choose the wrong magnetic order, or give one to a crystal that really has none."], "caution": "Some of these results are doubtful; see the notes after them.", "structure": {"cell": {"a": 4.174, "c": 6.907}, "sites": [["Gd", "1a", 0, 0, 0], ["Mg", "1b", "1/3", "2/3", 0.4006], ["Cu", "1c", "2/3", "1/3", 0.6673], ["As", "1b", "1/3", "2/3", 0.7696], ["As", "1c", "2/3", "1/3", 0.2617]], "relaxed_in": "r²SCAN", "before_relaxation": {"source": "a calculated one, made by putting other elements into a structure from the Materials Project or the Crystallography Open Database and relaxing it with the learned potential PET-OMat", "space_group": "P3m1", "cell": {"a": 4.203, "c": 6.902}, "sites": [["Gd", "1a", 0, 0, 0], ["Mg", "1b", "1/3", "2/3", 0.3994], ["Cu", "1c", "2/3", "1/3", 0.6691], ["As", "1b", "1/3", "2/3", 0.7724], ["As", "1c", "2/3", "1/3", 0.26]]}}, "values": {"formation_energy_eV_per_atom": -0.965, "energy_above_hull_meV_per_atom": 10, "cohesive_energy_eV_per_atom": 4.04, "band_gap_eV": 0.56, "gap_is_direct": false, "least_direct_gap_eV": 0.76, "density_g_per_cm3": 6.29, "volume_Å3_per_atom": 20.84, "magnetic_order": "antiferromagnetic", "kind_of_order_is_decided_in_this_method": false, "net_moment_μB_per_formula_unit": 0.0, "dimensions_of_bonding": 3, "is_polar": true, "nearest_neighbours_Å": {"Cu–As": 2.51, "Mg–As": 2.55, "Gd–As": 2.89}, "neighbours": {"Gd": "6 As (3 at 2.89 and 3 at 3.01 Å) and 3 Cu at 3.33 Å [GdAs₆ octahedron]", "Mg": "4 As (1 at 2.55 and 3 at 2.59 Å) and 3 Cu at 3.03 Å [MgAs₄ tetrahedron]", "Cu": "4 As (3 at 2.51 and 1 at 2.80 Å), 3 Mg at 3.03 Å and 3 Gd at 3.33 Å [CuAs₄ tetrahedron, uneven bonds, angles 106 to 112°]", "As1": "3 Cu at 2.51 Å, 1 Mg at 2.55 Å and 3 Gd at 2.89 Å", "As2": "3 Mg at 2.59 Å, 1 Cu at 2.80 Å and 3 Gd at 3.01 Å"}, "shortest_distances_of_other_pairs_Å": {"Gd–Mg": 3.67}, "lowest_mixture_of_other_formulas": [{"formula": "Mg3As2", "space_group": "Ia-3", "share_of_atoms": 0.333, "formation_energy_eV_per_atom": -0.794, "structure_is_from": "the Materials Project"}, {"formula": "GdAs", "space_group": "Fm-3m", "share_of_atoms": 0.267, "formation_energy_eV_per_atom": -1.746, "structure_is_from": "the Materials Project"}, {"formula": "GdCuAs2", "space_group": "P4/nmm", "share_of_atoms": 0.267, "formation_energy_eV_per_atom": -0.919, "structure_is_from": "the Materials Project"}, {"formula": "Cu", "share_of_atoms": 0.133}], "energy_above_that_mixture_meV_per_atom": 10}, "notes_on_the_results": {"notes": ["Through its 6 As, Gd shares edges with 6 Gd, 3 Mg and 3 Cu, and corners with 6 Mg and 6 Cu. Through its 4 As, Mg shares edges with 3 Gd and 3 Cu, and corners with 6 Gd and 6 Mg (Mg–As–Mg 107°). Through its 4 As, Cu shares edges with 3 Gd and 3 Mg, and corners with 6 Gd and 6 Cu (Cu–As–Cu 112°).", "The formation energy is relative to ferromagnetic hcp Gd, hcp Mg, fcc Cu and black As (not its usual form).", "The magnetic order is undecided, since the lowest states are too close to rank with confidence.", "The gap depends on the order: in r²SCAN and on the same k-points, another state, with a net moment of 7.0 μB per formula unit, has a gap that is 0.29 eV narrower.", "At its size, the gap in r²SCAN is typically 20 to 40% too narrow, by our tests, and can be under half the real one."]}, "run_times": {"relaxation_and_ground_state": ["r²SCAN single point, 7 runs (spin-polarised): from 10 s (5 atoms, 240 k-points, light settings) to 34 s (10 atoms, 120 k-points, light settings) on 4 vCPUs (Intel Xeon), summing to 2.3 min.", "r²SCAN single point, 4 runs (spin-polarised): from 9 s (10 atoms, 288 k-points) to 14 s (20 atoms, 60 k-points, light settings) on 16 vCPUs, summing to 45 s.", "r²SCAN relaxation (5 atoms, 240 k-points, spin-polarised, 6 steps): 21 s on 4 vCPUs (Intel Xeon).", "r²SCAN single point with band energies, 2 runs (10 atoms, 288 k-points, spin-polarised): 13 s (bands at 15 k-points) and 55 s (bands at 154 k-points) on 16 vCPUs.", "Together these used 41 vCPU-minutes."]}}